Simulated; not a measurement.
{"formula": "TlCaErBr6", "space_group": "P-31c", "property": "effective masses", "method": {"name": "r²SCAN+rVV10 without spin–orbit coupling or phonons, as the bare bands' conductivity masses, averaged over each edge's carriers at 300 K", "program": "Our DFT code and BoltzTraP2 26.3.1", "known_error": "Without spin–orbit coupling, masses in compounds of Tl, Pb, Bi, Po or At can be far off, and in our tests on two lead chalcogenides were about four times the measured ones or more."}, "notes": ["A carrier's mass is the harmonic mean over directions.", "The distance to the next band is the least at one k-point, among the states within 0.1 eV of the edge.", "Spin–orbit coupling on its heavy atoms can change the masses markedly.", "Real 4f levels, which are left out, can lie within the gap, and then take the place of a band edge.", "The remaining notes are on the crystal's structure and ground state.", "Er is calculated as trivalent, with its 4f electrons held in the core, so their moment and levels are left out. Its PAW file is pslibrary's, regenerated with an added f projector that was set by agreement with VASP.", "The gap in r²SCAN+rVV10 is usually too narrow, but the 4f levels that are left out, above all Pr's and Tb's, can really lie inside a wide gap, and make the real one narrower still.", "With spin–orbit coupling a gap in r²SCAN+rVV10 is usually too narrow, so it needn't be nearer the real one than the gap without.", "The ground state's values with spin–orbit coupling are our DFT code's without it, plus the changes that VASP finds in r²SCAN, since our DFT code can't add it with our PAW files that hold 4f electrons in the core."], "caution": "The crystal's structure or ground state is in some doubt; see the notes after the results.", "structure": {"cell": {"a": 7.331, "c": 13.657}, "sites": [["Tl", "2b", 0, 0, 0], ["Ca", "2c", "1/3", "2/3", 0.25], ["Er", "2d", "2/3", "1/3", 0.25], ["Br", "12i", 0.0117, 0.378, 0.6317]], "relaxed_in": "r²SCAN+rVV10", "starting_structure": "a calculated one from the Alexandria database"}, "values": {"electron_mass_mₑ": 1.2, "electron_masses_by_direction_mₑ": {"in the ab plane": 1.4, "along c": 0.96}, "electron_density_of_states_mass_mₑ": 2.5, "effective_density_of_conduction_states_at_300_K_per_cm3": 1e+20, "conduction_bottom_at": "M", "distance_to_the_next_conduction_band_eV": 0.0, "hole_mass_mₑ": 0.8, "hole_masses_by_direction_mₑ": {"in the ab plane": 0.82, "along c": 0.77}, "hole_density_of_states_mass_mₑ": 0.77, "effective_density_of_valence_states_at_300_K_per_cm3": 1.7e+19, "valence_top_at": "Γ", "distance_to_the_next_valence_band_eV": 0.39}, "ground_state": {"method": "r²SCAN+rVV10", "program": "our DFT code", "energy_above_hull_meV_per_atom": 19, "magnetic_order_without_4f_moments": "none"}, "notes_on_the_results": {"notes": ["The remaining notes are on the crystal's structure and ground state.", "The ground state's band edges weren't searched for again with spin–orbit coupling, so its gap with that may be too wide."]}, "run_times": {"this_property": ["Our DFT code, r²SCAN+rVV10 single point with band energies, 6 runs (18 atoms, 32 k-points): from 10 s (bands at 17 k-points) to 59 s (bands at 320 k-points) on 16 vCPUs, summing to 2.9 min.", "BoltzTraP2, band interpolation and Boltzmann transport (18 atoms, 8 bands, 422 irreducible k-points): 9 s on 4 vCPUs (AMD EPYC).", "Together these used 46 vCPU-minutes."]}}